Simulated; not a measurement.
{"formula": "LiGdHgPb", "space_group": "F-43m", "property": "relaxed structure and formation energy", "method": {"name": "r²SCAN", "program": "our DFT code", "known_error": "On alloys and other crystals with few anions or none in our tests, it missed measured formation enthalpies by 0.05 eV per atom and volumes by 1.5% on average. Its competing phases and elements may have used any of our builds. Put on one zero, their energies agreed within 0.13 meV per atom in nine of ten, but about one magnetic run in fifty ended in another state."}, "notes": ["A learned potential took the relaxation's first steps, and DFT finished it. No distortion of lower symmetry was looked for, except any that an order of spins or orbitals brings, so the crystal may be unstable against one.", "The values with spin–orbit coupling rest on a further run, with no atom moved and the spins started along c. All the others leave it out. In our tests on six compounds, our DFT code and VASP differed by 0.01 eV per atom on average in the coupling's effect on the formation energy.", "The hull is built from a list of measured and predicted phases of these elements, in the same method. Most of those were relaxed by a learned potential and then loosely by DFT, which in a few left the potential's cell as it was.", "Without spin–orbit coupling, which lowers free atoms of Tl, Pb, Bi and Po, the cohesive energy is too high.", "The states at the Fermi level are averaged over about 0.1 eV.", "Our list of phases has no other structure of this formula, so none was compared.", "r²SCAN can choose the wrong magnetic order in a metal."], "structure": {"cell": {"a": 7.317}, "sites": [["Li", "4a", 0, 0, 0], ["Gd", "4b", 0.5, 0.5, 0.5], ["Hg", "4c", 0.25, 0.25, 0.25], ["Pb", "4d", 0.75, 0.75, 0.75]], "relaxed_in": "r²SCAN", "before_relaxation": {"source": "a calculated one from the Alexandria database", "space_group": "F-43m", "cell": {"a": 7.347}, "sites": [["Li", "4a", 0, 0, 0], ["Gd", "4b", 0.5, 0.5, 0.5], ["Hg", "4c", 0.25, 0.25, 0.25], ["Pb", "4d", 0.75, 0.75, 0.75]]}}, "values": {"formation_energy_eV_per_atom": -0.512, "energy_above_hull_meV_per_atom": 13, "cohesive_energy_eV_per_atom": 2.73, "band_gap_eV": 0.0, "states_at_fermi_level_per_eV_per_atom": 0.17, "unenhanced_sommerfeld_coefficient_mJ_per_K2_per_mol_of_atoms": 0.4, "density_g_per_cm3": 9.7, "volume_Å3_per_atom": 24.49, "magnetic_order": "antiferromagnetic", "kind_of_order_is_decided_in_this_method": true, "net_moment_μB_per_formula_unit": 0.0, "formation_energy_with_spin_orbit_eV_per_atom": -0.55, "band_gap_with_spin_orbit_eV": 0.0, "states_at_fermi_level_with_spin_orbit_per_eV_per_atom": 0.16, "dimensions_of_bonding": 3, "is_polar": false, "nearest_neighbours_Å": {"Gd–Hg": 3.17, "Li–Hg": 3.17, "Li–Pb": 3.17}, "neighbours": {"Li": "4 Hg at 3.17 Å, 4 Pb at 3.17 Å and 6 Gd at 3.66 Å", "Gd": "4 Hg at 3.17 Å, 4 Pb at 3.17 Å and 6 Li at 3.66 Å", "Hg": "4 Li at 3.17 Å, 4 Gd at 3.17 Å and 6 Pb at 3.66 Å", "Pb": "4 Li at 3.17 Å, 4 Gd at 3.17 Å and 6 Hg at 3.66 Å"}, "lowest_mixture_of_other_formulas": [{"formula": "LiGdPb", "space_group": "Pnma", "share_of_atoms": 0.429, "formation_energy_eV_per_atom": -0.643, "structure_is_by_analogy": true}, {"formula": "LiHg", "space_group": "Pm-3m", "share_of_atoms": 0.214, "formation_energy_eV_per_atom": -0.379, "structure_is_from": "the Materials Project"}, {"formula": "Gd2HgPb3", "space_group": "Cmmm", "share_of_atoms": 0.214, "formation_energy_eV_per_atom": -0.511, "structure_is_by_analogy": true}, {"formula": "GdHg3", "space_group": "P6_3/mmc", "share_of_atoms": 0.143, "formation_energy_eV_per_atom": -0.412, "structure_is_from": "the Materials Project"}], "energy_above_that_mixture_meV_per_atom": 13}, "notes_on_the_results": {"notes": ["The formation energy is relative to bcc Li, ferromagnetic hcp Gd, solid Hg and fcc Pb.", "It has no gap, as the valence and conduction bands overlap, by at least 0.34 eV.", "With spin–orbit coupling it has no gap, as the valence and conduction bands overlap by at least 0.32 eV. Without it there is none, as they overlap by at least 0.34 eV. The two overlaps come from different k-points, so a change in them needn't all be the coupling's."]}, "run_times": {"relaxation_and_ground_state": ["The learned potential PET-OMat, first guess at the structure, which DFT may not use (4 atoms): 10 s on 4 vCPUs (AMD EPYC).", "Our DFT code, r²SCAN single point, 5 runs (spin-polarised): from 4 s (4 atoms, 432 k-points, light settings) to 23 s (8 atoms, 216 k-points, light settings) on 4 vCPUs, summing to 66 s.", "Our DFT code, r²SCAN single point, 3 runs (spin-polarised): from 15 s (16 atoms, 128 k-points, light settings) to 51 s (16 atoms, 864 k-points) on 16 vCPUs (Intel Xeon), summing to 1.8 min.", "Our DFT code, r²SCAN relaxation (4 atoms, 7×7×7 k-mesh, spin-polarised, 4 steps): 20 s on 4 vCPUs (Intel Xeon).", "Our DFT code, r²SCAN relaxation, 2 runs (4 atoms, spin-polarised, 4 steps): 20 s (3,456 k-points) and 22 s (13×13×13 k-mesh) on 16 vCPUs (Intel Xeon).", "Our DFT code, r²SCAN single point with band energies, 4 runs (16 atoms, 864 k-points, spin-polarised): from 89 s (bands at 41 k-points) to 3.7 min (bands at 202 k-points) on 16 vCPUs (Intel Xeon), summing to 8.7 min.", "Our DFT code, r²SCAN single point with density of states (16 atoms, 75 k-points, 600-point k-mesh for the density of states, spin-polarised): 39 s on 16 vCPUs (Intel Xeon).", "Our DFT code, r²SCAN+SOC single point with density of states (16 atoms, 75 k-points, 600-point k-mesh for the density of states): 2.0 min on 16 vCPUs (Intel Xeon).", "Our DFT code, r²SCAN+SOC single point with band energies (16 atoms, 75 k-points, bands at 12 k-points): 61 s on 16 vCPUs (Intel Xeon).", "Together these used 4.1 vCPU-hours."]}}